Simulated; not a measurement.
{"series": "A molecule breaks one of a surface atom's bonds (the proton's relay: H₂O; the surface: β-Si₃N₄(0001) with 6.0 NH₂ and 6.0 NH per nm²; the site: 1; the bond: to *N (a back bond); the atom's end groups: F₃; the atom's bonds to the solid: 1; the earlier steps: 2 × HF)", "what_changes": "the etchant", "about": "These values are gathered from the members' own records, and the series may have further members that aren't given here. A pair of members is compared in the methods that have both. The methods disagree on it if two put it in opposite orders, each by more than any stated margin, and it's otherwise too close to tell if one is within that margin. Signs are counted likewise. A percentage is null where the mean size is within the margin. Agreement between methods doesn't show that they're right.", "quantities": [{"quantity": "the barrier from the lowest earlier minimum on the surface to the saddle, in eV", "methods_and_checks": [{"for": ["HCl", "H₂O"], "about": "Plane-wave PAW DFT on slabs in the DFT code, with no zero-point terms. A learned potential proposed the structures, r²SCAN+rVV10 converged them, and any other method is a single point on those. Where 17 saddles from the same search were set against experiments, mostly for small molecules on silicon and metals, r²SCAN+rVV10's energy from the gas was off by 0.38 eV on average (70% of their mean size), and too low in 16. Against seven measured activation energies of eliminations from silanes, halodisilanes and germanes in the gas, r²SCAN+rVV10 with zero-point terms was off by 0.18 eV on average (8%), and missed our mark on the changes between like reactions (0.28 eV off, or about 100% of their mean size). On those molecules ωB97M-V (7%) and CCSD(T) (5%) met our marks. The highest step of one atom's removal didn't predict the measured activation energies of eight whole etches of Si and SiO₂, and missed our mark. Three of those, all by halogens or their atoms, had a stage for which no path to a stable product was found, and the other five were off by 0.8 eV on average (about 80%). RPBE has no dispersion term, so can put a state that dispersion binds, as it does a large adsorbed molecule, far too high. The methods' agreement is therefore also counted without it. A value “on a cluster” is a hybrid's on the slab, corrected to the named method on a cluster that is cut from it, and so isn't independent of that hybrid's."}, {"for": ["HF"], "about": "Plane-wave PAW DFT on slabs in the DFT code, with no zero-point terms. A learned potential proposed the structures, r²SCAN+rVV10 converged them, and any other method is a single point on those. Where 17 saddles from the same search were set against experiments, mostly for small molecules on silicon and metals, r²SCAN+rVV10's energy from the gas was off by 0.38 eV on average (70% of their mean size), and too low in 16. Against seven measured activation energies of eliminations from silanes, halodisilanes and germanes in the gas, r²SCAN+rVV10 with zero-point terms was off by 0.18 eV on average (8%), and missed our mark on the changes between like reactions (0.28 eV off, or about 100% of their mean size). On those molecules ωB97M-V (7%) and CCSD(T) (5%) met our marks. The highest step of one atom's removal didn't predict the measured activation energies of eight whole etches of Si and SiO₂, and missed our mark. Three of those, all by halogens or their atoms, had a stage for which no path to a stable product was found, and the other five were off by 0.8 eV on average (about 80%). RPBE has no dispersion term, so can put a state that dispersion binds, as it does a large adsorbed molecule, far too high. The methods' agreement is therefore also counted without it."}], "members": [{"member": "HCl", "note": "Its own record lists a doubt. In its adsorbed complex a proton is shared or has passed to a base. Its path starts after some of the surface's atoms have changed their bonds, whose barrier wasn't calculated. It counts from a form of the surface 0.13 eV below the prepared one.", "r²SCAN+rVV10": 1.35, "CCSD(T) on a cluster": 1.43, "HSE06-D3(BJ)": 1.45, "rev-vdW-DF2": 1.31, "RPBE": 1.32, "ωB97M-V": 1.45}, {"member": "HF", "note": "Its own record lists a doubt. In its adsorbed complex a proton is shared or has passed to a base. It counts from a form of the surface 0.13 eV below the prepared one. The path's start lies 0.58 eV above the adsorbed complex. No path up to it was converged, so a higher saddle may lie there. A proton is held on the way by the surface's own N, so the surface helps this path as a base or a relay would. By the path's start the Si has swapped its dative NH₂ (N148 for N139). The water passes its proton to a third NH₂, which delivers it at saddle 2. ", "r²SCAN+rVV10": 0.9, "HSE06-D3(BJ)": 0.87, "rev-vdW-DF2": 0.88, "RPBE": 0.8, "ωB97M-V": 0.97}, {"member": "H₂O", "note": "Its own record lists a doubt. It counts from a form of the surface 0.13 eV below the prepared one.", "r²SCAN+rVV10": 0.98, "CCSD(T) on a cluster": 1.27, "HSE06-D3(BJ)": 1.15, "rev-vdW-DF2": 0.98, "RPBE": 1.38, "ωB97M-V": 1.2}], "agreement": {"margin": 0.03, "all methods but CCSD(T) on a cluster and RPBE": {"on_each_member's_sign": {"agree": 3, "disagree": 0}, "on_each_pair's_order": {"agree": 3, "disagree": 0}}, "all methods": {"on_each_member's_sign": {"agree": 3, "disagree": 0}, "on_each_pair's_order": {"agree": 2, "disagree": 1}}, "HSE06-D3(BJ) against r²SCAN+rVV10": {"on_each_member's_sign": {"agree": 3, "disagree": 0}, "on_each_pair's_order": {"agree": 3, "disagree": 0}, "mean_difference": 0.08, "mean_absolute_difference_as_percent_of_the_mean_size": 9.3, "mean_absolute_difference_in_changes_between_members_as_percent_of_their_mean_size": 44.4}, "rev-vdW-DF2 against r²SCAN+rVV10": {"on_each_member's_sign": {"agree": 3, "disagree": 0}, "on_each_pair's_order": {"agree": 3, "disagree": 0}, "mean_difference": -0.02, "mean_absolute_difference_as_percent_of_the_mean_size": 1.9, "mean_absolute_difference_in_changes_between_members_as_percent_of_their_mean_size": 8.9}, "ωB97M-V against r²SCAN+rVV10": {"on_each_member's_sign": {"agree": 3, "disagree": 0}, "on_each_pair's_order": {"agree": 3, "disagree": 0}, "mean_difference": 0.13, "mean_absolute_difference_as_percent_of_the_mean_size": 12.1, "mean_absolute_difference_in_changes_between_members_as_percent_of_their_mean_size": 33.3}, "RPBE against r²SCAN+rVV10": {"on_each_member's_sign": {"agree": 3, "disagree": 0}, "on_each_pair's_order": {"agree": 2, "disagree": 1}, "mean_difference": 0.09, "mean_absolute_difference_as_percent_of_the_mean_size": 16.4, "mean_absolute_difference_in_changes_between_members_as_percent_of_their_mean_size": 111.1}, "CCSD(T) on a cluster against r²SCAN+rVV10": {"on_each_member's_sign": {"agree": 2, "disagree": 0}, "on_each_pair's_order": {"agree": 1, "disagree": 0}, "mean_difference": 0.185, "mean_absolute_difference_as_percent_of_the_mean_size": 15.9, "mean_absolute_difference_in_changes_between_members_as_percent_of_their_mean_size": 56.8}}}, {"quantity": "the largest rise on the whole way from the reactants to the products, any desorption included, in eV", "methods_and_checks": [{"for": ["HCl", "H₂O"], "about": "Plane-wave PAW DFT on slabs in the DFT code, with no zero-point terms. A learned potential proposed the structures, r²SCAN+rVV10 converged them, and any other method is a single point on those. Where 17 saddles from the same search were set against experiments, mostly for small molecules on silicon and metals, r²SCAN+rVV10's energy from the gas was off by 0.38 eV on average (70% of their mean size), and too low in 16. Against seven measured activation energies of eliminations from silanes, halodisilanes and germanes in the gas, r²SCAN+rVV10 with zero-point terms was off by 0.18 eV on average (8%), and missed our mark on the changes between like reactions (0.28 eV off, or about 100% of their mean size). On those molecules ωB97M-V (7%) and CCSD(T) (5%) met our marks. The highest step of one atom's removal didn't predict the measured activation energies of eight whole etches of Si and SiO₂, and missed our mark. Three of those, all by halogens or their atoms, had a stage for which no path to a stable product was found, and the other five were off by 0.8 eV on average (about 80%). RPBE has no dispersion term, so can put a state that dispersion binds, as it does a large adsorbed molecule, far too high. The methods' agreement is therefore also counted without it. A value “on a cluster” is a hybrid's on the slab, corrected to the named method on a cluster that is cut from it, and so isn't independent of that hybrid's."}, {"for": ["HF"], "about": "Plane-wave PAW DFT on slabs in the DFT code, with no zero-point terms. A learned potential proposed the structures, r²SCAN+rVV10 converged them, and any other method is a single point on those. Where 17 saddles from the same search were set against experiments, mostly for small molecules on silicon and metals, r²SCAN+rVV10's energy from the gas was off by 0.38 eV on average (70% of their mean size), and too low in 16. Against seven measured activation energies of eliminations from silanes, halodisilanes and germanes in the gas, r²SCAN+rVV10 with zero-point terms was off by 0.18 eV on average (8%), and missed our mark on the changes between like reactions (0.28 eV off, or about 100% of their mean size). On those molecules ωB97M-V (7%) and CCSD(T) (5%) met our marks. The highest step of one atom's removal didn't predict the measured activation energies of eight whole etches of Si and SiO₂, and missed our mark. Three of those, all by halogens or their atoms, had a stage for which no path to a stable product was found, and the other five were off by 0.8 eV on average (about 80%). RPBE has no dispersion term, so can put a state that dispersion binds, as it does a large adsorbed molecule, far too high. The methods' agreement is therefore also counted without it."}], "members": [{"member": "HCl", "note": "Its own record lists a doubt. In its adsorbed complex a proton is shared or has passed to a base. Its path starts after some of the surface's atoms have changed their bonds, whose barrier wasn't calculated. It counts from a form of the surface 0.13 eV below the prepared one. It includes the relay's own desorption.", "r²SCAN+rVV10": 1.71, "CCSD(T) on a cluster": 1.43, "HSE06-D3(BJ)": 1.75, "rev-vdW-DF2": 1.52, "RPBE": 1.32, "ωB97M-V": 1.55}, {"member": "HF", "note": "Its own record lists a doubt. In its adsorbed complex a proton is shared or has passed to a base. It counts from a form of the surface 0.13 eV below the prepared one. It includes the relay's own desorption. A proton is held on the way by the surface's own N, so the surface helps this path as a base or a relay would. By the path's start the Si has swapped its dative NH₂ (N148 for N139). The water passes its proton to a third NH₂, which delivers it at saddle 2. ", "r²SCAN+rVV10": 1.53, "HSE06-D3(BJ)": 1.41, "rev-vdW-DF2": 1.28, "RPBE": 0.8, "ωB97M-V": 1.46}, {"member": "H₂O", "note": "Its own record lists a doubt. It counts from a form of the surface 0.13 eV below the prepared one. It includes the relay's own desorption.", "r²SCAN+rVV10": 1.44, "CCSD(T) on a cluster": 1.28, "HSE06-D3(BJ)": 1.38, "rev-vdW-DF2": 1.23, "RPBE": 1.38, "ωB97M-V": 1.37}], "agreement": {"margin": 0.03, "all methods but CCSD(T) on a cluster and RPBE": {"on_each_member's_sign": {"agree": 3, "disagree": 0}, "on_each_pair's_order": {"agree": 2, "disagree": 0, "too_close_to_tell": 1}}, "all methods": {"on_each_member's_sign": {"agree": 3, "disagree": 0}, "on_each_pair's_order": {"agree": 1, "disagree": 2}}, "HSE06-D3(BJ) against r²SCAN+rVV10": {"on_each_member's_sign": {"agree": 3, "disagree": 0}, "on_each_pair's_order": {"agree": 2, "disagree": 0, "too_close_to_tell": 1}, "mean_difference": -0.0467, "mean_absolute_difference_as_percent_of_the_mean_size": 4.7, "mean_absolute_difference_in_changes_between_members_as_percent_of_their_mean_size": 59.3}, "rev-vdW-DF2 against r²SCAN+rVV10": {"on_each_member's_sign": {"agree": 3, "disagree": 0}, "on_each_pair's_order": {"agree": 3, "disagree": 0}, "mean_difference": -0.217, "mean_absolute_difference_as_percent_of_the_mean_size": 13.9, "mean_absolute_difference_in_changes_between_members_as_percent_of_their_mean_size": 22.2}, "ωB97M-V against r²SCAN+rVV10": {"on_each_member's_sign": {"agree": 3, "disagree": 0}, "on_each_pair's_order": {"agree": 3, "disagree": 0}, "mean_difference": -0.1, "mean_absolute_difference_as_percent_of_the_mean_size": 6.4, "mean_absolute_difference_in_changes_between_members_as_percent_of_their_mean_size": 33.3}, "RPBE against r²SCAN+rVV10": {"on_each_member's_sign": {"agree": 3, "disagree": 0}, "on_each_pair's_order": {"agree": 1, "disagree": 2}, "mean_difference": -0.393, "mean_absolute_difference_as_percent_of_the_mean_size": 25.2, "mean_absolute_difference_in_changes_between_members_as_percent_of_their_mean_size": 248.1}, "CCSD(T) on a cluster against r²SCAN+rVV10": {"on_each_member's_sign": {"agree": 2, "disagree": 0}, "on_each_pair's_order": {"agree": 1, "disagree": 0}, "mean_difference": -0.22, "mean_absolute_difference_as_percent_of_the_mean_size": 14.0, "mean_absolute_difference_in_changes_between_members_as_percent_of_their_mean_size": 44.4}}}, {"quantity": "the saddle's energy from the gas, in eV", "methods_and_checks": [{"for": ["HCl", "H₂O"], "about": "Plane-wave PAW DFT on slabs in the DFT code, with no zero-point terms. A learned potential proposed the structures, r²SCAN+rVV10 converged them, and any other method is a single point on those. Where 17 saddles from the same search were set against experiments, mostly for small molecules on silicon and metals, r²SCAN+rVV10's energy from the gas was off by 0.38 eV on average (70% of their mean size), and too low in 16. Against seven measured activation energies of eliminations from silanes, halodisilanes and germanes in the gas, r²SCAN+rVV10 with zero-point terms was off by 0.18 eV on average (8%), and missed our mark on the changes between like reactions (0.28 eV off, or about 100% of their mean size). On those molecules ωB97M-V (7%) and CCSD(T) (5%) met our marks. The highest step of one atom's removal didn't predict the measured activation energies of eight whole etches of Si and SiO₂, and missed our mark. Three of those, all by halogens or their atoms, had a stage for which no path to a stable product was found, and the other five were off by 0.8 eV on average (about 80%). RPBE has no dispersion term, so can put a state that dispersion binds, as it does a large adsorbed molecule, far too high. The methods' agreement is therefore also counted without it. A value “on a cluster” is a hybrid's on the slab, corrected to the named method on a cluster that is cut from it, and so isn't independent of that hybrid's."}, {"for": ["HF"], "about": "Plane-wave PAW DFT on slabs in the DFT code, with no zero-point terms. A learned potential proposed the structures, r²SCAN+rVV10 converged them, and any other method is a single point on those. Where 17 saddles from the same search were set against experiments, mostly for small molecules on silicon and metals, r²SCAN+rVV10's energy from the gas was off by 0.38 eV on average (70% of their mean size), and too low in 16. Against seven measured activation energies of eliminations from silanes, halodisilanes and germanes in the gas, r²SCAN+rVV10 with zero-point terms was off by 0.18 eV on average (8%), and missed our mark on the changes between like reactions (0.28 eV off, or about 100% of their mean size). On those molecules ωB97M-V (7%) and CCSD(T) (5%) met our marks. The highest step of one atom's removal didn't predict the measured activation energies of eight whole etches of Si and SiO₂, and missed our mark. Three of those, all by halogens or their atoms, had a stage for which no path to a stable product was found, and the other five were off by 0.8 eV on average (about 80%). RPBE has no dispersion term, so can put a state that dispersion binds, as it does a large adsorbed molecule, far too high. The methods' agreement is therefore also counted without it."}], "members": [{"member": "HCl", "note": "Its own record lists a doubt. In its adsorbed complex a proton is shared or has passed to a base. Its path starts after some of the surface's atoms have changed their bonds, whose barrier wasn't calculated. It counts from a form of the surface 0.13 eV below the prepared one.", "r²SCAN+rVV10": -0.36, "CCSD(T) on a cluster": 0.06, "HSE06-D3(BJ)": -0.27, "rev-vdW-DF2": -0.28, "RPBE": 0.67, "ωB97M-V": -0.04}, {"member": "HF", "note": "Its own record lists a doubt. In its adsorbed complex a proton is shared or has passed to a base. It counts from a form of the surface 0.13 eV below the prepared one. A proton is held on the way by the surface's own N, so the surface helps this path as a base or a relay would. By the path's start the Si has swapped its dative NH₂ (N148 for N139). The water passes its proton to a third NH₂, which delivers it at saddle 2. ", "r²SCAN+rVV10": -0.68, "HSE06-D3(BJ)": -0.48, "rev-vdW-DF2": -0.55, "RPBE": 0.37, "ωB97M-V": -0.37}, {"member": "H₂O", "note": "Its own record lists a doubt. It counts from a form of the surface 0.13 eV below the prepared one.", "r²SCAN+rVV10": -0.21, "CCSD(T) on a cluster": 0.21, "HSE06-D3(BJ)": 0.05, "rev-vdW-DF2": -0.09, "RPBE": 0.99, "ωB97M-V": 0.12}], "agreement": {"margin": 0.03, "all methods but CCSD(T) on a cluster and RPBE": {"on_each_member's_sign": {"agree": 2, "disagree": 1}, "on_each_pair's_order": {"agree": 3, "disagree": 0}}, "all methods": {"on_each_member's_sign": {"agree": 0, "disagree": 3}, "on_each_pair's_order": {"agree": 3, "disagree": 0}}, "HSE06-D3(BJ) against r²SCAN+rVV10": {"on_each_member's_sign": {"agree": 2, "disagree": 1}, "on_each_pair's_order": {"agree": 3, "disagree": 0}, "mean_difference": 0.183, "mean_absolute_difference_as_percent_of_the_mean_size": 44.0, "mean_absolute_difference_in_changes_between_members_as_percent_of_their_mean_size": 36.2}, "rev-vdW-DF2 against r²SCAN+rVV10": {"on_each_member's_sign": {"agree": 3, "disagree": 0}, "on_each_pair's_order": {"agree": 3, "disagree": 0}, "mean_difference": 0.11, "mean_absolute_difference_as_percent_of_the_mean_size": 26.4, "mean_absolute_difference_in_changes_between_members_as_percent_of_their_mean_size": 10.6}, "ωB97M-V against r²SCAN+rVV10": {"on_each_member's_sign": {"agree": 2, "disagree": 1}, "on_each_pair's_order": {"agree": 3, "disagree": 0}, "mean_difference": 0.32, "mean_absolute_difference_as_percent_of_the_mean_size": 76.8, "mean_absolute_difference_in_changes_between_members_as_percent_of_their_mean_size": 4.3}, "RPBE against r²SCAN+rVV10": {"on_each_member's_sign": {"agree": 0, "disagree": 3}, "on_each_pair's_order": {"agree": 3, "disagree": 0}, "mean_difference": 1.09, "mean_absolute_difference_as_percent_of_the_mean_size": 262.4, "mean_absolute_difference_in_changes_between_members_as_percent_of_their_mean_size": 36.2}, "CCSD(T) on a cluster against r²SCAN+rVV10": {"on_each_member's_sign": {"agree": 0, "disagree": 2}, "on_each_pair's_order": {"agree": 1, "disagree": 0}, "mean_difference": 0.42, "mean_absolute_difference_as_percent_of_the_mean_size": 147.4, "mean_absolute_difference_in_changes_between_members_as_percent_of_their_mean_size": 0.0}}}, {"quantity": "the adsorption energy, in eV", "methods_and_checks": [{"for": ["HCl", "H₂O"], "about": "Plane-wave PAW DFT on slabs in the DFT code, with no zero-point terms. A learned potential proposed the structures, r²SCAN+rVV10 converged them, and any other method is a single point on those. Where 17 saddles from the same search were set against experiments, mostly for small molecules on silicon and metals, r²SCAN+rVV10's energy from the gas was off by 0.38 eV on average (70% of their mean size), and too low in 16. Against seven measured activation energies of eliminations from silanes, halodisilanes and germanes in the gas, r²SCAN+rVV10 with zero-point terms was off by 0.18 eV on average (8%), and missed our mark on the changes between like reactions (0.28 eV off, or about 100% of their mean size). On those molecules ωB97M-V (7%) and CCSD(T) (5%) met our marks. The highest step of one atom's removal didn't predict the measured activation energies of eight whole etches of Si and SiO₂, and missed our mark. Three of those, all by halogens or their atoms, had a stage for which no path to a stable product was found, and the other five were off by 0.8 eV on average (about 80%). RPBE has no dispersion term, so can put a state that dispersion binds, as it does a large adsorbed molecule, far too high. The methods' agreement is therefore also counted without it. A value “on a cluster” is a hybrid's on the slab, corrected to the named method on a cluster that is cut from it, and so isn't independent of that hybrid's."}, {"for": ["HF"], "about": "Plane-wave PAW DFT on slabs in the DFT code, with no zero-point terms. A learned potential proposed the structures, r²SCAN+rVV10 converged them, and any other method is a single point on those. Where 17 saddles from the same search were set against experiments, mostly for small molecules on silicon and metals, r²SCAN+rVV10's energy from the gas was off by 0.38 eV on average (70% of their mean size), and too low in 16. Against seven measured activation energies of eliminations from silanes, halodisilanes and germanes in the gas, r²SCAN+rVV10 with zero-point terms was off by 0.18 eV on average (8%), and missed our mark on the changes between like reactions (0.28 eV off, or about 100% of their mean size). On those molecules ωB97M-V (7%) and CCSD(T) (5%) met our marks. The highest step of one atom's removal didn't predict the measured activation energies of eight whole etches of Si and SiO₂, and missed our mark. Three of those, all by halogens or their atoms, had a stage for which no path to a stable product was found, and the other five were off by 0.8 eV on average (about 80%). RPBE has no dispersion term, so can put a state that dispersion binds, as it does a large adsorbed molecule, far too high. The methods' agreement is therefore also counted without it."}], "members": [{"member": "HCl", "note": "Its own record lists a doubt. In its adsorbed complex a proton is shared or has passed to a base. Its path starts after some of the surface's atoms have changed their bonds, whose barrier wasn't calculated. It counts from a form of the surface 0.13 eV below the prepared one.", "r²SCAN+rVV10": -1.72, "CCSD(T) on a cluster": -1.37, "HSE06-D3(BJ)": -1.72, "rev-vdW-DF2": -1.59, "RPBE": -0.65, "ωB97M-V": -1.49}, {"member": "HF", "note": "Its own record lists a doubt. In its adsorbed complex a proton is shared or has passed to a base. It counts from a form of the surface 0.13 eV below the prepared one.", "r²SCAN+rVV10": -1.58, "HSE06-D3(BJ)": -1.35, "rev-vdW-DF2": -1.43, "RPBE": -0.43, "ωB97M-V": -1.33}, {"member": "H₂O", "note": "Its own record lists a doubt. It counts from a form of the surface 0.13 eV below the prepared one.", "r²SCAN+rVV10": -1.19, "CCSD(T) on a cluster": -1.06, "HSE06-D3(BJ)": -1.1, "rev-vdW-DF2": -1.07, "RPBE": -0.39, "ωB97M-V": -1.08}], "agreement": {"margin": 0.03, "all methods but CCSD(T) on a cluster and RPBE": {"on_each_member's_sign": {"agree": 3, "disagree": 0}, "on_each_pair's_order": {"agree": 3, "disagree": 0}}, "all methods": {"on_each_member's_sign": {"agree": 3, "disagree": 0}, "on_each_pair's_order": {"agree": 3, "disagree": 0}}, "HSE06-D3(BJ) against r²SCAN+rVV10": {"on_each_member's_sign": {"agree": 3, "disagree": 0}, "on_each_pair's_order": {"agree": 3, "disagree": 0}, "mean_difference": 0.107, "mean_absolute_difference_as_percent_of_the_mean_size": 7.1, "mean_absolute_difference_in_changes_between_members_as_percent_of_their_mean_size": 43.4}, "rev-vdW-DF2 against r²SCAN+rVV10": {"on_each_member's_sign": {"agree": 3, "disagree": 0}, "on_each_pair's_order": {"agree": 3, "disagree": 0}, "mean_difference": 0.133, "mean_absolute_difference_as_percent_of_the_mean_size": 8.9, "mean_absolute_difference_in_changes_between_members_as_percent_of_their_mean_size": 5.7}, "ωB97M-V against r²SCAN+rVV10": {"on_each_member's_sign": {"agree": 3, "disagree": 0}, "on_each_pair's_order": {"agree": 3, "disagree": 0}, "mean_difference": 0.197, "mean_absolute_difference_as_percent_of_the_mean_size": 13.1, "mean_absolute_difference_in_changes_between_members_as_percent_of_their_mean_size": 26.4}, "RPBE against r²SCAN+rVV10": {"on_each_member's_sign": {"agree": 3, "disagree": 0}, "on_each_pair's_order": {"agree": 3, "disagree": 0}, "mean_difference": 1.01, "mean_absolute_difference_as_percent_of_the_mean_size": 67.3, "mean_absolute_difference_in_changes_between_members_as_percent_of_their_mean_size": 66.0}, "CCSD(T) on a cluster against r²SCAN+rVV10": {"on_each_member's_sign": {"agree": 2, "disagree": 0}, "on_each_pair's_order": {"agree": 1, "disagree": 0}, "mean_difference": 0.24, "mean_absolute_difference_as_percent_of_the_mean_size": 16.5, "mean_absolute_difference_in_changes_between_members_as_percent_of_their_mean_size": 41.5}}}, {"quantity": "the reaction energy, in eV", "methods_and_checks": [{"for": ["HCl", "H₂O"], "about": "Plane-wave PAW DFT on slabs in the DFT code, with no zero-point terms. A learned potential proposed the structures, r²SCAN+rVV10 converged them, and any other method is a single point on those. Where 17 saddles from the same search were set against experiments, mostly for small molecules on silicon and metals, r²SCAN+rVV10's energy from the gas was off by 0.38 eV on average (70% of their mean size), and too low in 16. Against seven measured activation energies of eliminations from silanes, halodisilanes and germanes in the gas, r²SCAN+rVV10 with zero-point terms was off by 0.18 eV on average (8%), and missed our mark on the changes between like reactions (0.28 eV off, or about 100% of their mean size). On those molecules ωB97M-V (7%) and CCSD(T) (5%) met our marks. The highest step of one atom's removal didn't predict the measured activation energies of eight whole etches of Si and SiO₂, and missed our mark. Three of those, all by halogens or their atoms, had a stage for which no path to a stable product was found, and the other five were off by 0.8 eV on average (about 80%). RPBE has no dispersion term, so can put a state that dispersion binds, as it does a large adsorbed molecule, far too high. The methods' agreement is therefore also counted without it. A value “on a cluster” is a hybrid's on the slab, corrected to the named method on a cluster that is cut from it, and so isn't independent of that hybrid's."}, {"for": ["HF"], "about": "Plane-wave PAW DFT on slabs in the DFT code, with no zero-point terms. A learned potential proposed the structures, r²SCAN+rVV10 converged them, and any other method is a single point on those. Where 17 saddles from the same search were set against experiments, mostly for small molecules on silicon and metals, r²SCAN+rVV10's energy from the gas was off by 0.38 eV on average (70% of their mean size), and too low in 16. Against seven measured activation energies of eliminations from silanes, halodisilanes and germanes in the gas, r²SCAN+rVV10 with zero-point terms was off by 0.18 eV on average (8%), and missed our mark on the changes between like reactions (0.28 eV off, or about 100% of their mean size). On those molecules ωB97M-V (7%) and CCSD(T) (5%) met our marks. The highest step of one atom's removal didn't predict the measured activation energies of eight whole etches of Si and SiO₂, and missed our mark. Three of those, all by halogens or their atoms, had a stage for which no path to a stable product was found, and the other five were off by 0.8 eV on average (about 80%). RPBE has no dispersion term, so can put a state that dispersion binds, as it does a large adsorbed molecule, far too high. The methods' agreement is therefore also counted without it."}], "members": [{"member": "HCl", "note": "Its own record lists a doubt. In its adsorbed complex a proton is shared or has passed to a base. Its path starts after some of the surface's atoms have changed their bonds, whose barrier wasn't calculated. It counts from a form of the surface 0.13 eV below the prepared one.", "r²SCAN+rVV10": -0.01, "CCSD(T) on a cluster": 0.0, "HSE06-D3(BJ)": 0.03, "rev-vdW-DF2": -0.07, "RPBE": -0.59, "ωB97M-V": 0.06}, {"member": "HF", "note": "Its own record lists a doubt. In its adsorbed complex a proton is shared or has passed to a base. It counts from a form of the surface 0.13 eV below the prepared one.", "r²SCAN+rVV10": -0.57, "HSE06-D3(BJ)": -0.46, "rev-vdW-DF2": -0.58, "RPBE": -1.06, "ωB97M-V": -0.48}, {"member": "H₂O", "note": "Its own record lists a doubt. It counts from a form of the surface 0.13 eV below the prepared one.", "r²SCAN+rVV10": -0.22, "CCSD(T) on a cluster": -0.27, "HSE06-D3(BJ)": -0.15, "rev-vdW-DF2": -0.26, "RPBE": -0.7, "ωB97M-V": -0.16}], "agreement": {"margin": 0.03, "all methods but CCSD(T) on a cluster and RPBE": {"on_each_member's_sign": {"agree": 2, "disagree": 1}, "on_each_pair's_order": {"agree": 3, "disagree": 0}}, "all methods": {"on_each_member's_sign": {"agree": 2, "disagree": 1}, "on_each_pair's_order": {"agree": 3, "disagree": 0}}, "HSE06-D3(BJ) against r²SCAN+rVV10": {"on_each_member's_sign": {"agree": 2, "disagree": 0, "too_close_to_tell": 1}, "on_each_pair's_order": {"agree": 3, "disagree": 0}, "mean_difference": 0.0733, "mean_absolute_difference_as_percent_of_the_mean_size": 27.5, "mean_absolute_difference_in_changes_between_members_as_percent_of_their_mean_size": 12.5}, "rev-vdW-DF2 against r²SCAN+rVV10": {"on_each_member's_sign": {"agree": 2, "disagree": 0, "too_close_to_tell": 1}, "on_each_pair's_order": {"agree": 3, "disagree": 0}, "mean_difference": -0.0367, "mean_absolute_difference_as_percent_of_the_mean_size": 13.8, "mean_absolute_difference_in_changes_between_members_as_percent_of_their_mean_size": 8.9}, "ωB97M-V against r²SCAN+rVV10": {"on_each_member's_sign": {"agree": 2, "disagree": 0, "too_close_to_tell": 1}, "on_each_pair's_order": {"agree": 3, "disagree": 0}, "mean_difference": 0.0733, "mean_absolute_difference_as_percent_of_the_mean_size": 27.5, "mean_absolute_difference_in_changes_between_members_as_percent_of_their_mean_size": 5.4}, "RPBE against r²SCAN+rVV10": {"on_each_member's_sign": {"agree": 2, "disagree": 0, "too_close_to_tell": 1}, "on_each_pair's_order": {"agree": 3, "disagree": 0}, "mean_difference": -0.517, "mean_absolute_difference_as_percent_of_the_mean_size": 193.8, "mean_absolute_difference_in_changes_between_members_as_percent_of_their_mean_size": 17.9}, "CCSD(T) on a cluster against r²SCAN+rVV10": {"on_each_member's_sign": {"agree": 1, "disagree": 0, "too_close_to_tell": 1}, "on_each_pair's_order": {"agree": 1, "disagree": 0}, "mean_difference": -0.02, "mean_absolute_difference_as_percent_of_the_mean_size": 26.1, "mean_absolute_difference_in_changes_between_members_as_percent_of_their_mean_size": 28.6}}}]}